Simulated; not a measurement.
{"material": "amorphous Si₉₄La₆ oxynitride with 35% N", "nominal_atomic_percent": {"La": 2.24, "N": 21.92, "O": 40.72, "Si": 35.12}, "how_its_cells_were_made": "The learned potential PET-MAD-S 1.6 cooled 6 melts of about 101 atoms (starting temperature 3800 to 4100 K) at 85 to 90 K/ps, with its pressure corrected to DFT's, to 45% of their starting temperature, and then to 300 K in a few ps. VASP, in r²SCAN+rVV10 without spin, then relaxed each glass's atoms and volume at 0 K. Springs kept the hot anions from pairing. So fast a quench leaves more disorder than a real glass has, and the composition may really crystallise or unmix.", "cell": "Number 4 of 6. One cell's values scatter about the glass's.", "atoms_in_the_cell": {"La": 2, "N": 22, "O": 42, "Si": 36}, "structure": {"method": "A learned potential's quench, last relaxed in r²SCAN+rVV10 by our DFT code.", "cubic_cell_side_angstrom": 11.25, "positions_angstrom": {"La": [[3.56, 2.41, 10.89], [7.63, 11.19, 3.24]], "N": [[5.5, 4.55, 5.17], [4.78, 3.71, 1.3], [1.12, 8.61, 1.47], [9.76, 1.86, 3.9], [1.53, 7.88, 5.77], [9.32, 7.27, 8.82], [8.69, 6.81, 5.9], [8.85, 6.51, 2.99], [7.28, 4.84, 1.22], [2.98, 11.13, 1.38], [0.27, 10.71, 0.47], [8.24, 8.97, 4.13], [2.51, 9.24, 7.92], [8.71, 10.71, 8.12], [9.29, 6.65, 0.33], [11.15, 0.35, 8.9], [9.44, 3.92, 1.91], [1.87, 1.85, 7.71], [7.64, 10.77, 0.85], [4.15, 2.88, 6.36], [3.24, 4.75, 10.1], [10.16, 9.04, 10.45]], "O": [[4.44, 1.47, 8.66], [5.21, 9.71, 0.53], [1.18, 5.15, 5.32], [0.98, 10.75, 6.36], [3.05, 4.07, 3.91], [4.0, 9.06, 5.75], [1.43, 6.1, 2.93], [7.81, 2.27, 0.18], [5.34, 5.95, 2.86], [11.04, 8.91, 7.62], [6.55, 3.54, 7.69], [6.99, 2.45, 2.55], [2.92, 8.25, 3.33], [8.43, 2.79, 6.07], [8.43, 0.23, 5.52], [7.35, 8.48, 10.49], [7.14, 9.24, 6.5], [9.28, 0.58, 10.35], [2.54, 9.46, 10.6], [4.69, 5.28, 7.78], [6.54, 0.61, 9.84], [2.18, 5.89, 7.61], [5.43, 10.71, 2.97], [10.96, 6.2, 7.11], [4.75, 2.2, 3.7], [3.52, 7.15, 9.55], [6.27, 7.22, 5.01], [2.84, 6.75, 0.94], [5.11, 1.2, 1.13], [6.46, 0.52, 7.12], [10.46, 1.37, 6.75], [7.14, 8.3, 1.79], [8.81, 2.33, 8.6], [3.7, 0.19, 6.53], [0.58, 3.64, 3.22], [9.69, 9.02, 1.97], [0.98, 7.62, 9.48], [9.81, 4.54, 4.56], [3.79, 6.55, 5.0], [8.8, 4.82, 7.77], [5.21, 6.19, 0.22], [4.97, 10.11, 8.34]], "Si": [[7.56, 8.15, 5.38], [1.59, 4.74, 3.82], [6.8, 9.33, 0.55], [3.07, 8.0, 4.93], [7.73, 10.73, 6.85], [9.37, 6.27, 7.44], [8.76, 7.67, 10.42], [4.27, 3.37, 4.72], [1.89, 10.08, 0.75], [8.16, 3.36, 7.54], [3.42, 1.62, 7.26], [5.36, 2.42, 2.21], [0.68, 0.77, 7.41], [10.63, 10.85, 10.31], [9.38, 1.6, 5.48], [3.87, 9.95, 7.13], [10.75, 8.17, 9.02], [2.06, 7.41, 2.2], [5.65, 5.19, 1.44], [1.16, 9.22, 6.83], [9.5, 0.83, 8.5], [2.4, 8.44, 9.4], [3.35, 5.58, 8.63], [8.48, 8.18, 2.7], [7.73, 0.71, 10.97], [10.86, 9.12, 0.9], [5.29, 4.09, 6.83], [1.15, 6.3, 6.42], [5.27, 6.09, 4.47], [5.67, 0.34, 8.52], [9.12, 5.95, 4.53], [10.21, 3.38, 3.36], [3.68, 6.13, 10.99], [7.91, 3.27, 1.44], [8.82, 5.57, 1.49], [4.61, 10.85, 1.6]]}}, "density": {"method": "The volume that VASP's r²SCAN+rVV10 gave after the learned potential's quench.", "known_error": "It was 4% from the measured density (root mean square) in 45 oxide glasses and dense films.", "g_per_cm3": 2.65}, "thermal_conductivity": {"method": "Calculated by the harmonic theory of Allen and Feldman, in r²SCAN+rVV10 without spin, by our plane-wave PAW DFT code. That relaxed the cell's atoms again at its volume, to 0.003 eV/Å, and found its force constants by perturbation theory, at 500 eV and Γ. They were interpolated to 4×4×4 wavevectors, with the long-ranged forces of the Born charges. A mode's diffusivity sums its couplings to the others by the heat flux, and we gave that sum's delta function a Gaussian's standard deviation of 1.6 meV, which is four spacings of the lower half of the modes. The modes have Bose–Einstein statistics, and the structure is frozen at every temperature. Anharmonicity, the long free paths of sound waves, any electrons' heat and a film's interfaces are left out.", "known_error": "It usually reads low, and it failed its check on films. For about 55 bulk oxide glasses at room temperature, it gave a median 0.8 of the measured value, and 0.65 to 1.1 for eight in ten. About a quarter of those were measured as diffusivities, which we multiplied by our own heat capacities. For 19 oxide and nitride films the median was 0.8 too, but that range was 0.5 to 1.6, and it predicted the changes between one laboratory's films no better than assuming none. In–Zn and In–Ga–Zn oxides read 0.45 to 0.75, and no oxide of Hf or Zr could be checked. Other temperatures are nearly unchecked, and the cold values can be much lower still, as Si₃N₄'s was at 100 K.", "at_300_k_w_per_m_k": 0.959, "along_x_y_and_z_at_300_k_w_per_m_k": [1.02, 0.921, 0.94], "by_temperature_w_per_m_k": {"100 K": 0.416, "150 K": 0.619, "200 K": 0.767, "250 K": 0.876, "300 K": 0.959, "400 K": 1.07, "500 K": 1.14, "600 K": 1.19}}, "dielectric_response": {"method": "Perturbation theory in r²SCAN+rVV10 by our DFT code, on a shifted 2×2×2 mesh, with the ions' part from the harmonic modes at Γ. One soft mode can dominate that part in a cell.", "known_error": "These weren't themselves checked against measurements. In 356 oxide cells both constants were a median 2% above those of a method in VASP, whose static constant erred by about 25% against measured oxides. That one was 1.6 to 1.8 times too high for five of nine films with much La or Zr, and only 0.4 to 0.6 of the four highest measured constants, those of Nb₂O₅, SrTa₂O₆, LaLuO₃ and a bismuth borate.", "electronic_dielectric_constant": 2.76, "static_dielectric_constant": 6.36, "mean_born_charges_e": {"La": 3.79, "N": -2.1, "O": -1.8, "Si": 3.18}}, "run_times": ["r²SCAN+rVV10 relaxation, perturbation theory with a field and Allen–Feldman sums in our DFT code (102 atoms): 420 s on 16 vCPUs (AMD EPYC)."]}